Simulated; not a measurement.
{"formula": "TmAu", "space_group": "Pm-3m", "property": "relaxed structure and ground state", "method": {"name": "r²SCAN+D4", "program": "our DFT code", "in_general": "The crystal is relaxed with density functional theory in our DFT code, a plane-wave PAW code, using r²SCAN+D4, with spin. That is r²SCAN, a meta-GGA functional, with the D4 correction for dispersion forces. DFT starts from a learned potential's guess (PET-MAD or PET-OMat) where that lies near the starting structure, and from the starting structure too where the guess goes far. A few collinear magnetic orders are tried wherever a moment survives, and the relaxation keeps the starting symmetry unless such an order lowers it. All this is at 0 K, for perfectly ordered crystals, without zero-point energy, spin–orbit coupling or a Hubbard U. D4 adds an attraction between pairs of atoms, whose strength goes by their elements, their numbers of neighbours and their estimated charges, and a term for triples. For many elements the pairs' strength can change abruptly with the number of neighbours, which put steps of up to 40 meV per atom in the energies of their measured crystals as we scaled the cells. Such steps turned up with Be, Na, Mg, K, Ca, Cr, Mn, Fe, Co, Ni, Rb, Sr, Tc, Ru, Pd, In, Sn, Cs, Ba, Eu, Re, Os, Tl and Pb, though seldom with some of them. Smaller ones, of up to about 7 meV per atom, also turned up with some of the other elements, most often Mo and W.", "caveats": ["Holding 4f in the core leaves false steps in formation energy. Beyond La's own error against measurement, our sesquioxides in plain r²SCAN are bound too weakly by 0.4 eV for each Pr, 0.25 for Nd and 0.1 for Sm, and too strongly by up to 0.1 for Tb to Er and 0.2 for Tm.", "The steps are smaller in alloys. The energy above competing phases mostly cancels these steps. A frozen 4f shell overstates the lanthanides' contraction. In our r²SCAN tests against measured cells, insulators' volumes were typically 2% too large with Pr or Nd and 1 to 2% too small with Dy to Tm, against 0.5% too large with Y, La or Lu.", "Our PAW files hold the 4f electrons of Tm in the core, as those of a trivalent ion, so its 4f moments and levels are left out unless a method treats that shell by name."]}, "notes": ["Tm is calculated as trivalent, with its 4f electrons held in the core, so their moment and levels are left out. Its PAW file is pslibrary's, regenerated by Quantum ESPRESSO 7.5's atomic code with an added f projector that was set by agreement with VASP.", "Holding 4f in the core leaves false steps in formation energy. Beyond La's own error against measurement, our sesquioxides in plain r²SCAN are bound too weakly by 0.4 eV for each Pr, 0.25 for Nd and 0.1 for Sm, and too strongly by up to 0.1 for Tb to Er and 0.2 for Tm. Gd's and Lu's, with 4f in the valence, are 0.15 and 0.2 too weak on that scale. The steps are smaller in alloys. The energy above competing phases mostly cancels these steps. A frozen 4f shell overstates the lanthanides' contraction. In our r²SCAN tests against measured cells, insulators' volumes were typically 2% too large with Pr or Nd and 1 to 2% too small with Dy to Tm, against 0.5% too large with Y, La or Lu."], "structure": {"cell": {"a": 3.51}, "sites": [["Tm", "1a", 0, 0, 0], ["Au", "1b", 0.5, 0.5, 0.5]], "relaxed_in": "r²SCAN+D4", "starting_structure": "a measured one from the Crystallography Open Database", "before_relaxation": {"space_group": "Pm-3m", "cell": {"a": 3.52}, "sites": [["Tm", "1a", 0, 0, 0], ["Au", "1b", 0.5, 0.5, 0.5]]}}, "values": {"volume_Å3_per_atom": 21.62, "density_g_per_cm3": 14.05, "formation_energy_eV_per_atom": -0.962, "band_gap_eV": 0.0, "magnetic_order_without_4f_moments": "none"}, "measured": ["Measured at an unlisted temperature: a = 3.520 Å (McMasters et al., Journal of the Less Common Metals, 1971; COD 1510316). The relaxed volume is 0.8% smaller."], "notes_on_the_results": {"notes": ["Relaxed TmAu: space group Pm-3m, 2 atoms in the primitive cell, 21.62 Å³ per atom, 14.05 g/cm³", "Neighbours: Tm has 8 Au at 3.04 Å and 6 Tm at 3.51 Å. Au has 8 Tm at 3.04 Å and 6 Au at 3.51 Å.", "Formation energy: −0.962 eV per atom, from hcp Tm (space group P6_3/mmc, with weak ferromagnetic 5d moments in r²SCAN+D4) and fcc Au (space group Fm-3m).", "Magnetism: no moments. No lower state came from starting with parallel spins. Tm's 4f moment is left out, since its 4f electrons are held in the core.", "Band gap (r²SCAN+D4): none, so it is a metal. The density of states at the Fermi level, averaged over about 0.1 eV, is 0.45 per eV per atom."]}, "run_times": {"this_calculation": ["Our DFT code, r²SCAN+D4 single point, 4 runs (2 atoms): from 4 s (256 k-points, spin-polarised) to 7 s (1,372 k-points, spin-polarised, light settings) on 4 vCPUs (Intel Xeon), summing to 25 s.", "Our DFT code, r²SCAN+D4 relaxation, 2 runs (2 atoms, 5 steps): 14 s (2,048 k-points) and 15 s (5,324 k-points) on 4 vCPUs (Intel Xeon).", "Our DFT code, r²SCAN+D4 single point with band energies (2 atoms, 11×11×11 k-mesh, bands at 176 k-points): 5 s on 4 vCPUs (Intel Xeon).", "Together these used 3.9 vCPU-minutes."]}}